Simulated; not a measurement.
{"formula": "MgSn2F6", "space_group": "P2_1/c", "property": "infrared spectrum", "method": {"name": "r²SCAN, from the harmonic vibrations at Γ and the Born charges", "program": "dft", "known_error": "In our tests of r²SCAN on 200 measured infrared and Raman lines of 41 crystals, half of the frequencies were within 1.6% and nine in ten within 7%, soft ones worst, but no intensity was compared with a measurement."}, "notes": ["By symmetry, the optical modes are 12Ag + 12Bg, seen in Raman spectra alone; and 14Au + 13Bu, seen in infrared spectra alone.", "Only a few kinds of bond are examined in naming a mode's motion, so it may also stretch others.", "The lines are at their harmonic, transverse frequencies. Stability away from Γ wasn't calculated. Intensities are areas, averaged over directions and for a mole of the formula as it's written. A relative one has the largest as 100, and is null where symmetry forbids the line. Brackets give the direction of the field that is absorbed. Only the main shares of the kinetic energy are given.", "The values leave out spin–orbit coupling.", "The remaining notes are on the crystal's structure and ground state.", "The gap of a halide in r²SCAN is typically 25 to 35% too narrow, by our tests."], "caution": "Some of these results are doubtful; see the notes after them.", "values": {"infrared_active_lines": 27, "strongest_line_cm-1": 441, "its_intensity_km_per_mol": 533, "total_intensity_km_per_mol": 2508, "highest_polar_longitudinal_frequency_cm-1": 532, "lines": [{"frequency_cm-1": 40, "symmetry": "Ag", "relative_intensity": null, "raman_active": true, "kinetic_energy": "Sn 66%, F 34%"}, {"frequency_cm-1": 40, "symmetry": "Au (∥ b)", "relative_intensity": 1, "raman_active": false, "kinetic_energy": "Sn 67%, F 27%"}, {"frequency_cm-1": 55, "symmetry": "Au (∥ b)", "relative_intensity": 0, "raman_active": false, "kinetic_energy": "Sn 80%, F 16%"}, {"frequency_cm-1": 57, "symmetry": "Bg", "relative_intensity": null, "raman_active": true, "kinetic_energy": "Sn 74%, F 26%"}, {"frequency_cm-1": 59, "symmetry": "Ag", "relative_intensity": null, "raman_active": true, "kinetic_energy": "Sn 77%, F 23%"}, {"frequency_cm-1": 74, "symmetry": "Bu (⊥ b)", "relative_intensity": 1, "raman_active": false, "kinetic_energy": "Sn 78%, F 19%"}, {"frequency_cm-1": 75, "symmetry": "Bg", "relative_intensity": null, "raman_active": true, "kinetic_energy": "Sn 79%, F 21%"}, {"frequency_cm-1": 78, "symmetry": "Ag", "relative_intensity": null, "raman_active": true, "kinetic_energy": "Sn 60%, F 40%"}, {"frequency_cm-1": 87, "symmetry": "Bg", "relative_intensity": null, "raman_active": true, "kinetic_energy": "F 62%, Sn 38%"}, {"frequency_cm-1": 98, "symmetry": "Bu (⊥ b)", "relative_intensity": 2, "raman_active": false, "kinetic_energy": "F 78%"}, {"frequency_cm-1": 106, "symmetry": "Bg", "relative_intensity": null, "raman_active": true, "kinetic_energy": "F 55%, Sn 45%"}, {"frequency_cm-1": 108, "symmetry": "Au (∥ b)", "relative_intensity": 0, "raman_active": false, "kinetic_energy": "F 79%, Sn 18%"}, {"frequency_cm-1": 112, "symmetry": "Ag", "relative_intensity": null, "raman_active": true, "kinetic_energy": "F 64%, Sn 36%"}, {"frequency_cm-1": 114, "symmetry": "Bu (⊥ b)", "relative_intensity": 6, "raman_active": false, "kinetic_energy": "F 75%, Sn 21%"}, {"frequency_cm-1": 131, "symmetry": "Au (∥ b)", "relative_intensity": 6, "raman_active": false, "kinetic_energy": "F 75%, Sn 16%"}, {"frequency_cm-1": 143, "symmetry": "Bu (⊥ b)", "relative_intensity": 2, "raman_active": false, "kinetic_energy": "F 94%"}, {"frequency_cm-1": 144, "symmetry": "Au (∥ b)", "relative_intensity": 0, "raman_active": false, "kinetic_energy": "F 95%"}, {"frequency_cm-1": 149, "symmetry": "Bg", "relative_intensity": null, "raman_active": true, "kinetic_energy": "F 90%"}, {"frequency_cm-1": 173, "symmetry": "Ag", "relative_intensity": null, "raman_active": true, "kinetic_energy": "F 90%"}, {"frequency_cm-1": 185, "symmetry": "Au (∥ b)", "relative_intensity": 4, "raman_active": false, "kinetic_energy": "F 70%, Mg 24%"}, {"frequency_cm-1": 204, "symmetry": "Ag", "relative_intensity": null, "raman_active": true, "kinetic_energy": "F 95%"}, {"frequency_cm-1": 209, "symmetry": "Bu (⊥ b)", "relative_intensity": 22, "raman_active": false, "kinetic_energy": "F 65%, Mg 20%, Sn 15%"}, {"frequency_cm-1": 217, "symmetry": "Bu (⊥ b)", "relative_intensity": 6, "raman_active": false, "kinetic_energy": "F 70%, Mg 22%"}, {"frequency_cm-1": 221, "symmetry": "Au (∥ b)", "relative_intensity": 1, "raman_active": false, "kinetic_energy": "F 73%, Mg 19%"}, {"frequency_cm-1": 227, "symmetry": "Bg", "relative_intensity": null, "raman_active": true, "kinetic_energy": "F 97%"}, {"frequency_cm-1": 249, "symmetry": "Bu (⊥ b)", "relative_intensity": 32, "raman_active": false, "kinetic_energy": "F 82%, Mg 16%"}, {"frequency_cm-1": 255, "symmetry": "Au (∥ b)", "relative_intensity": 3, "raman_active": false, "kinetic_energy": "F 76%, Mg 21%"}, {"frequency_cm-1": 264, "symmetry": "Ag", "relative_intensity": null, "raman_active": true, "kinetic_energy": "F 92%"}, {"frequency_cm-1": 272, "symmetry": "Bg", "relative_intensity": null, "raman_active": true, "kinetic_energy": "F 89%"}, {"frequency_cm-1": 274, "symmetry": "Ag", "relative_intensity": null, "raman_active": true, "kinetic_energy": "F 98%"}, {"frequency_cm-1": 284, "symmetry": "Bg", "relative_intensity": null, "raman_active": true, "kinetic_energy": "F 95%"}, {"frequency_cm-1": 310, "symmetry": "Ag", "relative_intensity": null, "raman_active": true, "kinetic_energy": "F 85%"}, {"frequency_cm-1": 324, "symmetry": "Bg", "relative_intensity": null, "raman_active": true, "kinetic_energy": "F 94%"}, {"frequency_cm-1": 363, "symmetry": "Bu (⊥ b)", "relative_intensity": 20, "raman_active": false, "kinetic_energy": "F 59%, Mg 32%", "motion": "stretches Sn–F"}, {"frequency_cm-1": 385, "symmetry": "Ag", "relative_intensity": null, "raman_active": true, "kinetic_energy": "F 93%", "motion": "stretches Sn–F"}, {"frequency_cm-1": 387, "symmetry": "Au (∥ b)", "relative_intensity": 49, "raman_active": false, "kinetic_energy": "F 74%, Mg 16%", "motion": "stretches Sn–F"}, {"frequency_cm-1": 389, "symmetry": "Au (∥ b)", "relative_intensity": 9, "raman_active": false, "kinetic_energy": "F 59%, Mg 27%", "motion": "stretches Sn–F"}, {"frequency_cm-1": 393, "symmetry": "Ag", "relative_intensity": null, "raman_active": true, "kinetic_energy": "F 92%", "motion": "stretches Sn–F"}, {"frequency_cm-1": 394, "symmetry": "Bu (⊥ b)", "relative_intensity": 26, "raman_active": false, "kinetic_energy": "F 63%, Mg 28%", "motion": "stretches Sn–F"}, {"frequency_cm-1": 395, "symmetry": "Bg", "relative_intensity": null, "raman_active": true, "kinetic_energy": "F 91%", "motion": "stretches Sn–F"}, {"frequency_cm-1": 414, "symmetry": "Au (∥ b)", "relative_intensity": 42, "raman_active": false, "kinetic_energy": "Mg 53%, F 39%", "motion": "stretches Mg–F"}, {"frequency_cm-1": 426, "symmetry": "Bu (⊥ b)", "relative_intensity": 0, "raman_active": false, "kinetic_energy": "F 64%, Mg 25%", "motion": "stretches Mg–F and Sn–F"}, {"frequency_cm-1": 432, "symmetry": "Bu (⊥ b)", "relative_intensity": 97, "raman_active": false, "kinetic_energy": "Mg 49%, F 48%", "motion": "stretches Mg–F"}, {"frequency_cm-1": 436, "symmetry": "Au (∥ b)", "relative_intensity": 4, "raman_active": false, "kinetic_energy": "F 58%, Mg 41%", "motion": "stretches Mg–F"}, {"frequency_cm-1": 441, "symmetry": "Bu (⊥ b)", "relative_intensity": 100, "raman_active": false, "kinetic_energy": "F 53%, Mg 44%", "motion": "stretches Mg–F"}, {"frequency_cm-1": 447, "symmetry": "Au (∥ b)", "relative_intensity": 20, "raman_active": false, "kinetic_energy": "F 63%, Mg 34%", "motion": "stretches Mg–F"}, {"frequency_cm-1": 466, "symmetry": "Bg", "relative_intensity": null, "raman_active": true, "kinetic_energy": "F 90%", "motion": "stretches Sn–F"}, {"frequency_cm-1": 478, "symmetry": "Ag", "relative_intensity": null, "raman_active": true, "kinetic_energy": "F 94%", "motion": "stretches Sn–F"}, {"frequency_cm-1": 483, "symmetry": "Bu (⊥ b)", "relative_intensity": 8, "raman_active": false, "kinetic_energy": "F 67%, Mg 31%", "motion": "stretches Mg–F"}, {"frequency_cm-1": 491, "symmetry": "Bg", "relative_intensity": null, "raman_active": true, "kinetic_energy": "F 90%", "motion": "stretches Sn–F"}, {"frequency_cm-1": 493, "symmetry": "Au (∥ b)", "relative_intensity": 10, "raman_active": false, "kinetic_energy": "F 65%, Mg 32%", "motion": "stretches Mg–F"}]}, "structure": {"cell": {"a": 5.533, "b": 7.756, "c": 9.393, "beta": 124.01}, "sites": [["Mg", "2a", 0, 0, 0], ["Sn", "4e", 0.2648, 0.1197, 0.7411], ["F", "4e", 0.1799, 0.1169, 0.2239], ["F", "4e", 0.2978, 0.6848, 0.6088], ["F", "4e", 0.2715, 0.1313, 0.9657]], "relaxed_in": "r²SCAN", "starting_structure": "a calculated one from the Alexandria database"}, "ground_state": {"method": "r²SCAN", "program": "dft", "energy_above_hull_meV_per_atom": 27, "magnetic_order": "none"}, "notes_on_the_results": {"notes": ["The second strongest line, at 432 cm⁻¹, is 97% as strong as the strongest, so a small error could make them change places.", "The Born charges, as means over directions and each element's atoms, are 2.12 for Mg, 2.47 for Sn and −1.18 for F. A line's dipole needn't follow from the mean Born charges, since their principal values run from −2.13 to −0.56 for F.", "The remaining notes are on the crystal's structure and ground state.", "An estimate puts this formula's other structure higher. It rests on a stored DFT result in the DFT code's r²SCAN+rVV10, shifted by a fit to the scale of the DFT code's r²SCAN. Only the shift depends on a structure that a learned potential relaxed."]}, "run_times": {"this_property": ["r²SCAN DFPT Γ-point phonons, permittivity and Born charges with their ground state (18 atoms, 36 k-points, further k-points of its own for the field's response): 42 s on 16 vCPUs (AMD EPYC)."]}}